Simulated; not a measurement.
{"formula": "SrGaO(BO3)", "space_group": "Pccn", "property": "lattice thermal conductivity", "of": {"temperature_K": 300}, "method": {"name": "the phonons' Boltzmann equation with three-phonon, four-phonon and isotope scattering, and wave-like tunnelling between branches, on forces from r²SCAN", "program": "The DFT code, phono3py 4.13 and FourPhonon 1.3, with our own scripts for the force constants", "known_error": "Our test against measurement left out runs that failed such a check."}, "notes": ["Wavevectors q are in the reciprocal axes of the conventional cell.", "The remaining notes are on the crystal's structure and ground state.", "The gap in r²SCAN is typically 20 to 30% too narrow, by our tests."], "caution": "Some of these results are doubtful; see the notes after them.", "values": {"conductivity_W_per_m_K": null}, "structure": {"cell": {"a": 8.943, "b": 15.324, "c": 5.809}, "sites": [["Sr", "8e", 0.1171, 0.1489, 0.1121], ["Ga", "8e", 0.2387, 0.5512, 0.1292], ["B", "8e", 0.019, 0.6437, 0.8671], ["O", "8e", 0.0708, 0.6177, 0.0818], ["O", "8e", 0.0969, 0.6236, 0.6676], ["O", "8e", 0.1113, 0.1893, 0.6484], ["O", "8e", 0.2259, 0.0196, 0.8812]], "relaxed_in": "r²SCAN", "starting_structure": "a measured one from the Crystallography Open Database"}, "ground_state": {"method": "r²SCAN", "program": "dft", "energy_above_hull_meV_per_atom": 0, "magnetic_order": "none"}, "notes_on_the_results": {"notes": ["The conductivity isn't settled, since the mesh of phonons is too coarse for it.", "The solution itself came to 2.16 W/(m K), as a mean over directions. That and the figures below may be far off, and count as no values. The force constants were fitted to the forces in 36 randomly displaced supercells, with Born charges found by perturbation theory with r²SCAN.", "By direction, the solution came to 2.01 W/(m K) along a, 1.67 along b and 2.78 along c.", "The heat capacity is 2.00 MJ/(m³ K). In displacements as large as classical thermal motion's, the cubic forces are 15% of the harmonic ones. The strongest bonds set that figure, which says little of a loosely held atom. Over all the modes, most of which carry little heat, the phonons' widths are on average 2.5% of their frequencies. Four-phonon collisions make 16% of the scattering of those that carry the heat.", "Half of the heat is carried by phonons below 48 cm⁻¹, and nine tenths below 191, in a spectrum that reaches 1371 and whose widest gap runs from 971 to 1205. Half is carried by free paths of over 21 nm, in modes that hold 1.0% of the heat capacity. Half is carried by phonons that are faster than 2.4 km/s, and half by those that live longer than 7.6 ps. These medians follow whichever modes still carry the heat, so more scattering can raise them.", "By frequency, in steps of 50 cm⁻¹ from zero, the shares of the heat are 55, 23, 7, 6, 2 and 2%, with 4% above 300. By branch, counted from the lowest at each wavevector, the first 6 carry 21, 23, 10, 5, 5 and 1%, and the other 162 together 34%.", "These are the 8 modes with the largest shares of the heat on this mesh of 63 wavevectors, each with its number of equivalent wavevectors, its frequency, speed and lifetime, and their joint share: branch 2 at q = (0, 1/3, 0), ×2, 18 cm⁻¹, 2.5 km/s, 65 ps, 5.6%; branch 2 at q = (0, 1/3, 1/7), ×4, 33 cm⁻¹, 2.9 km/s, 19 ps, 4.2%; branch 1 at q = (1/3, 0, 1/7), ×4, 37 cm⁻¹, 2.7 km/s, 14 ps, 3.8%; branch 1 at q = (1/3, 0, 0), ×2, 30 cm⁻¹, 2.5 km/s, 22 ps, 3.5%; branch 1 at q = (0, 1/3, 1/7), ×4, 31 cm⁻¹, 2.7 km/s, 16 ps, 3.2%; branch 1 at q = (1/3, 1/3, 1/7), ×8, 36 cm⁻¹, 2.0 km/s, 12 ps, 3.1%; branch 2 at q = (1/3, 0, 1/7), ×4, 46 cm⁻¹, 2.6 km/s, 12 ps, 3.0%; branch 3 at q = (1/3, 1/3, 1/7), ×8, 49 cm⁻¹, 2.3 km/s, 8.7 ps, 2.9%. The modes nearest Γ also stand for the longer waves that the mesh misses, so their shares, and those of the lowest frequencies, depend on the mesh. The four-phonon rates are sampled at random, so the lifetime and share of a mode that is scattered mostly that way can be far off.", "It would be 17% higher without four-phonon scattering, 2% higher with one isotope of each element, and 1% lower by relaxation times, which treat every collision as resisting the flow. Tunnelling between modes gives 20% of it, or 0.44 W/(m K), which is left out of the shares of the heat above. Our own correction for the longest sound waves, which phono3py's mesh samples poorly, gives 14% of the conductivity. In grains of 100 nm, whose walls scatter every phonon, it is 1.79 W/(m K), or 83% as much. That includes 0.44 W/(m K) of tunnelling, which was calculated again with the walls' scattering added to the modes' widths. Of the heat in those grains, tunnelling aside, half is carried below 55 cm⁻¹ and nine tenths below 210, and the lowest three branches carry 46%. With tunnelling, the conductivity within such a grain is 1.69 W/(m K) along a, 1.26 along b and 2.41 along c. Tunnelling isn't calculated again for the mean values without four-phonon scattering and with one isotope of each element, but is held at 0.44 W/(m K).", "By the fitted force constants, the lowest optical mode at Γ is 41 cm⁻¹, moving the atoms mostly along c, with 42% of its kinetic energy on Sr, 35% on Ga and 21% on O; and the lowest mode of the waves that double the cell, at q = (0, 1/2, 0), is 22 cm⁻¹, moving the atoms mostly along c, with 39% of its kinetic energy on Sr, 30% on Ga and 27% on O. Under 40 cm⁻¹ the fit can be off by tens of cm⁻¹, and can hide a weak instability. A mode can be low because its atoms are heavy, so these shares needn't show which atom is held most loosely.", "A separate calculation of its harmonic spectrum, by frozen waves, found no imaginary mode at its own wavevectors."]}, "run_times": {"this_property": ["Drawing of randomly displaced supercells: 6 s on 4 vCPUs (AMD EPYC).", "r²SCAN single point, 40 runs: from 18 s (168 atoms, 2 k-points) to 58 s (168 atoms, 2×2×2 k-mesh) on 16 vCPUs (AMD EPYC), summing to 23 min.", "r²SCAN DFPT permittivity and Born charges with their ground state (56 atoms, 12 k-points, further k-points of its own for the field's response): 64 s on 16 vCPUs (AMD EPYC).", "phono3py and FourPhonon, phonon Boltzmann transport with three-phonon scattering and randomly sampled four-phonon processes, after a fit of force constants to given forces (56 atoms, 63 three-phonon q-points): 11 min on 16 vCPUs (AMD EPYC).", "Together these used 9.5 vCPU-hours."]}}